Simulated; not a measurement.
{"formula": "Tl3InF6", "space_group": "Fm-3m", "property": "lattice thermal conductivity", "of": {"temperature_K": 300}, "method": {"name": "harmonic phonons by finite displacements in r²SCAN", "program": "Our DFT code for the forces and phonopy 4.13 for the interpolation, with our own scripts for the force constants and sums", "known_error": "In our tests of r²SCAN, 11 of 136 crystals with a measured structure had an imaginary mode, and in 7 crystals whose lowest mode was at 20i to 73i cm⁻¹, VASP's lay within 9 cm⁻¹ of it."}, "notes": ["The vibrations are calculated without spin–orbit coupling, which can shift them with such heavy atoms.", "The remaining notes are on the crystal's structure and ground state.", "Without spin–orbit coupling, the gap in r²SCAN of a halide of Tl or Pb is typically about 10% too narrow.", "With spin–orbit coupling a gap in r²SCAN is usually too narrow, so it needn't be nearer the real one than the gap without."], "caution": "Some of these results are doubtful; see the notes after them.", "structure": {"cell": {"a": 9.303}, "sites": [["Tl", "4a", 0, 0, 0], ["Tl", "8c", 0.25, 0.25, 0.25], ["In", "4b", 0.5, 0.5, 0.5], ["F", "24e", 0.2776, 0, 0]], "relaxed_in": "r²SCAN", "starting_structure": "a calculated one from the Materials Cloud three-dimensional crystals database, as copied in the data set Massive Atomic Diversity"}, "values": {"conductivity_W_per_m_K": null}, "ground_state": {"method": "r²SCAN", "program": "our DFT code", "energy_above_hull_meV_per_atom": 54, "magnetic_order": "none"}, "notes_on_the_results": {"notes": ["No conductivity was calculated, since the Boltzmann equation needs every phonon to be real.", "There are imaginary modes at 8 of the 8 wavevectors that were calculated. The lowest calculated mode is 103i cm⁻¹ at L. It has 98% of its kinetic energy on F. F moves furthest. So the crystal would distort at 0 K, unless zero-point motion prevents it. Heat can make such a structure stable, which harmonic phonons can't show.", "The remaining notes are on the crystal's structure and ground state.", "Another structure of this formula, one from Alexandria in space group P2_1/c, lies 54 meV per atom below the crystal."]}, "run_times": {"this_property": ["Our DFT code, r²SCAN single point, 13 runs: from 6 s (10 atoms, 4×4×4 k-mesh) to 32 s (20 atoms, 32 k-points) on 4 vCPUs (AMD EPYC), summing to 4.8 min.", "Our DFT code, r²SCAN single point, 27 runs (40 atoms, 16 k-points): 11 to 22 s each on 16 vCPUs (AMD EPYC), summing to 7.5 min.", "Our DFT code, r²SCAN DFPT permittivity and Born charges with their ground state (10 atoms, 4×4×4 k-mesh, further k-points of its own for the field's response): 23 s on 4 vCPUs (AMD EPYC).", "phonopy, phonon spectrum and thermal properties from given force constants (10 atoms): 2 s on 4 vCPUs (AMD EPYC).", "phonopy, phonon density of states from given force constants (10 atoms): 4 s on 4 vCPUs (AMD EPYC).", "Together these used 2.4 vCPU-hours."]}}